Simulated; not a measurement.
{"formula": "Tl2PbHgO2", "space_group": "P2_1/m", "property": "spin–orbit splittings at the band edges", "method": {"name": "r²SCAN with spin–orbit coupling", "program": "dft", "known_error": "In our tests on 11 semiconductors with no atom heavier than tellurium, r²SCAN's split-off energies were typically 5% under the measured ones (in Carrier and Wei, arXiv:cond-mat/0403409), while its gaps are usually too narrow, and its spin splittings have had only one test against measurement (Sakano et al., arXiv:1205.3005)."}, "notes": ["The bands, and so the gap, were made self-consistent with spin–orbit coupling, with no atom moved.", "The crystal has an inversion, which with time reversal keeps every level twofold, so no band's spins are split.", "Coordinates of k are in the reciprocal axes of the conventional cell."], "caution": "The crystal's structure or ground state is in some doubt; see the notes after the results.", "values": {"r²SCAN_gap_without_the_coupling_eV": 0.35, "r²SCAN_gap_with_the_coupling_eV": 0.3, "valence_top_at": "near k = (0, 0.17, 0.5)", "conduction_bottom_at": "Γ", "valence_spin_splitting_meV": 0, "valence_spin_splitting_coefficient_α_eV_Å": 0, "conduction_spin_splitting_meV": 0, "conduction_spin_splitting_coefficient_α_eV_Å": 0}, "structure": {"cell": {"a": 7.239, "b": 5.84, "c": 7.11, "beta": 108.42}, "sites": [["Tl", "2e", 0.0709, 0.25, 0.3994], ["Tl", "2e", 0.8222, 0.25, 0.895], ["Pb", "2e", 0.5615, 0.25, 0.371], ["Hg", "2e", 0.312, 0.25, 0.8724], ["O", "4f", 0.3114, 0.5025, 0.3637]], "relaxed_in": "r²SCAN+rVV10", "starting_structure": "a calculated one from the Alexandria database"}, "ground_state": {"method": "r²SCAN+rVV10", "program": "dft", "energy_above_hull_meV_per_atom": 48, "magnetic_order": "none"}, "notes_on_the_results": {"notes": ["Without the coupling, neither edge is a threefold level that lies clear of the other bands, so no split-off energy is given.", "The remaining notes are on the crystal's structure and ground state.", "The crystal's strongest bonds, judged by their lengths, formed chains before its relaxation, and now form a three-dimensional network.", "In r²SCAN+rVV10, a gap as narrow as this crystal's is often half the real one, or less."]}, "run_times": {"this_property": ["r²SCAN single point, 2 runs (12 atoms): 9 s (36 k-points) and 33 s (150 k-points) on 4 vCPUs (Intel Xeon).", "r²SCAN single point with band energies (12 atoms, 90 k-points, bands at 151 k-points): 24 s on 16 vCPUs (Intel Xeon).", "r²SCAN single point with band energies (12 atoms, 90 k-points, bands at 20 k-points): 28 s on 4 vCPUs (Intel Xeon).", "r²SCAN+SOC single point with band energies (12 atoms, 60 k-points, with a search for the band edges over many further k-points): 28 s on 16 vCPUs (Intel Xeon).", "Together these used 19 vCPU-minutes."]}}